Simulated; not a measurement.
{"formula": "V", "space_group": "Im-3m", "property": "vacancy", "of": {"defect": "V vacancy", "charge": 0}, "method": {"name": "r²SCAN supercell, relaxed in a fixed cell", "program": "dft", "known_error": "In 25 pure metals the vacancy's energy was 0.3 eV from the measured one on average and up to 1.1 eV off; no alloy or metallic compound was checked, and of magnetic compounds only two oxides, whose O vacancies were 0.3 and 0.9 eV too high."}, "notes": ["It is in a supercell of 64 atoms that repeats every 10.3 Å."], "caution": "Some of these results are doubtful; see the notes after them.", "values": {"formation_energy_with_its_atom_put_in_its_element_eV": 2.53, "the_same_with_no_atom_moved_eV": 2.82, "element_as": "bcc V (space group Im-3m)", "change_of_net_moment_muB": null}, "measured": ["The measured formation enthalpy of a vacancy is 2.07 eV, by positron annihilation (quoted from Kraftmakher's compilation).", "Measured on V (Im-3m): vacancy formation energy 2.1 eV (monovacancy formation enthalpy, positron annihilation).", "Measured on V (bcc, Im-3m): vacancy formation energy 2.1 eV."], "structure": {"cell": {"a": 2.982}, "sites": [["V", "2a", 0, 0, 0]], "relaxed_in": "r²SCAN", "starting_structure": "a measured one from the Crystallography Open Database"}, "ground_state": {"method": "r²SCAN", "program": "dft", "energy_above_hull_meV_per_atom": 0, "magnetic_order": "none"}, "notes_on_the_results": {"notes": ["Relaxing moves the nearest atoms: 14 V by between 0.18 Å inwards and 0.11 Å outwards.", "A learned potential (PET-OMat) gave DFT its first guess, and found no other low minimum by pushing the atoms around this vacancy.", "It came out with a moment of 3.6 μB, which isn't settled, since r²SCAN gives false moments to some non-magnetic metals."]}, "run_times": {"this_property": ["The learned potential PET-OMat, relaxations of a supercell with a vacancy (63 atoms, 1 defect position): 27 s on 16 vCPUs (AMD EPYC).", "r²SCAN relaxation in a fixed cell, 3 runs (3×3×3 k-mesh): from 98 s (64 atoms, 3 steps) to 6.0 min (63 atoms, spin-polarised, 3 steps) on 16 vCPUs (Intel Xeon), summing to 9.4 min.", "r²SCAN single point, 4 runs (63 atoms, spin-polarised): from 3.4 min to 32 min (both of those: 3×3×3 k-mesh) on 16 vCPUs, summing to 54 min.", "r²SCAN single point, 2 runs (1 atom): 1 s (12×12×12 k-mesh) and 2 s (24×24×24 k-mesh) on 4 vCPUs (AMD EPYC).", "Together these used 17 vCPU-hours.", "Its runs, timed or not, include those on the perfect crystal, but not any shared ones behind its element's energy."]}}